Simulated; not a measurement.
{"material": "amorphous Ge₀.₆Ti₀.₄O₂ on GaN", "family": "amorphous insulators on GaN and silicon carbide", "design": {"channel": "GaN", "host": "Ge", "guest": "Ti", "share": 0.4, "nitrogen": 0}, "what": "band alignment of amorphous Ge₀.₆Ti₀.₄O₂ on GaN(0001)", "method": "The line-up is the mean of 10 stacks in r²SCAN, and the insulator's edges are the median of 6 vibrating cells in dielectric-dependent PBE0. All were quenched with the learned potential PET-MAD. The channel's edges are HSE06's, with spin–orbit coupling. The code is our DFT code, but for the channel's lattice and spin–orbit shift and the permittivity, which are VASP's. The interfaces are abrupt, with no interlayer. A stack has a gap if r²SCAN gives it over 0.3 eV at its one k-point. The others are averaged in, and the barriers are unsound if they are the majority. The optical permittivity is from r²SCAN in VASP.", "check_against_measurements": {"summary": "Barriers for holes were compared with 18 photoemission values from three groups, mostly of simple oxides on GaN. A change of insulator within one group's values was 0.63 eV off, against 1.03 eV for predicting no change, but among the metal oxides alone it was hardly better than predicting no change. Barriers for electrons failed the same check (1.6 eV off, no better than no change), and oxynitrides, the interface's own dipole and the other properties are unchecked.", "properties": {"barrier for holes": {"bar": "missed, with an error in a change of 0.63 eV, where 0.5 was allowed and predicting no change gives 1.03", "least_change_taken_as_resolved": "0.65 eV"}}, "failed": {"barrier for electrons": "an error in a change of 1.63 eV, against a bar of 0.50 and 1.60 for predicting no change"}}, "known_limit": "Against 12 measured cases on GaN and SiC, ten of this method's conduction edges were within about 0.8 eV, as often high as low. MgO's was about 3 eV too low, and that of an oxide of Al and Ti 1.5 eV too high. So a change in the barrier for electrons between insulators was no better than predicting none.", "caveats": ["By our own rule, a cell is partly crystallised if its cations' strongest Bragg peak is over half a perfect crystal's. Glassy ones have 0.15 to 0.4 of it, and some lie between.", "The hybrid's gaps of these glasses can miss those of real films by about 2 eV either way. Silica's is 9.9 eV against a measured 8.9 (Afanas'ev and Stesmans, 2000), and MgO's barriers on GaN are 2.3 eV for holes and 0.1 for electrons, against a measured 1.2 and 2.8 (Supardan and colleagues, 2019)."], "percent_of_stacks_with_a_gap": 100.0, "channel_gap_ev": 3.154, "values": {"electron_barrier_ev": 1.438, "hole_barrier_ev": 1.948, "insulator_gap_ev": 6.54, "density_g_cm3": 3.246, "optical_permittivity": 3.044}, "standard_errors_of_sampling": {"electron_barrier_ev": 0.1, "hole_barrier_ev": 0.109, "insulator_gap_ev": 0.127, "density_g_cm3": 0.063, "optical_permittivity": 0.053}, "partly_crystallised_but_counted_with_the_rest": {"stacks": "0 of 10", "cells_of_the_glass": "0 of 6"}, "definitions": "The barrier for holes is the channel's valence edge less the insulator's, and that for electrons is the insulator's conduction edge less the channel's. By our own rule, the glass's valence edge passes over one filled level for every 20 anions, which in oxides usually puts it 0.2 to 0.7 eV under the highest, and with nitrogen can put it further. Its conduction edge passes over up to as many empty levels that are spread over fewer than ten atoms.", "run_times": ["r²SCAN and HSE06 on the channel's crystal in our DFT code (4 atoms): 11 s on 16 vCPUs (Intel Xeon).", "melt, quench and vibrations of the glass with PET-MAD, 6 runs (111 atoms): 1,982 to 6,441 s each on 4 vCPUs (AMD EPYC).", "r²SCAN relaxation of the glass in our DFT code, 6 runs (111 atoms): 263 to 466 s each on 16 vCPUs (Intel Xeon).", "levels of the glass in our DFT code, once with HSE06 and twice with dielectric-dependent PBE0, 6 runs (111 atoms): 652 to 843 s each on 16 vCPUs (Intel Xeon).", "melt and quench of the insulator on the channel with PET-MAD, 10 runs (297 atoms): 1,392 to 2,674 s each on 16 vCPUs (AMD EPYC).", "r²SCAN relaxation of the stack in our DFT code, 10 runs (387 atoms): 371 to 1,513 s each on 16 vCPUs (AMD EPYC, Intel Xeon)."]}